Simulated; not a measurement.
{"material": "amorphous Al₅₉Y₂₂Ta₁₉ oxide", "family": "amorphous high-κ oxides", "design": {"base": "Al", "second": "Ta", "second_percent": 19, "third": "Y", "third_percent": 22, "fourth": null, "fourth_percent": 0, "nitrogen": 0}, "nominal_atomic_percent": {"Al": 21.93, "O": 62.83, "Ta": 7.06, "Y": 8.18}, "method": "One cell of this glass, which learned potentials quenched from the melt and DFT then relaxed. One cell's values scatter about the glass's. Springs kept the hot anions from pairing. So fast a quench leaves more disorder than a real glass has, and the composition may really crystallise or unmix. VASP then calculated the cells in r²SCAN+rVV10 at one k-point, without spin. A cell counts as relaxed if no force is over 0.15 eV/Å. A learned potential proposes how the ions follow a strain or a field, and directions in which it slides are pinned. That can leave one cell's modulus a fifth too high. The moduli are Voigt's averages, an upper bound. Neighbours are counted within 1.32 times the cation's usual distance to its three nearest anions, and their means are over the cations. The mean bond length averages each kind of bond's median. The formation energy is from the elements' crystals and molecules, whose runs had their own cutoff and k-meshes, with no correction. The electrons' responses are plain r²SCAN's. The spectrum is of independent electrons on a finer mesh, with the empty bands raised by HSE06's shift. Tauc's line is fitted where α is 30,000 to 200,000 per cm, and no gap is given where it ends well below the cells' lowest transitions. The index is at 633 nm, from ε∞ in a finite field, with that spectrum's dispersion.", "check_against_measurements": {"summary": "Against measurements on dense films and bulk glasses of oxides and oxynitrides, this method's mean error, and its root-mean-square error in a change, were: density 1% low and 5% (45 cases); Young's modulus 18% low and 21% (29 cases); index 1% high and 3% (34 cases); dielectric constant κ 3% low and 37% (76 cases); Tauc gap 13% low and 23% (31 cases, and 1 with no value). Over amorphous materials of all sorts, they were 1% high and 2% for 50 bond lengths, and 1% high and 13% for 53 coordination numbers. No formation energy or thermal conductivity was compared.", "properties": {"density": {"bar": "met", "least_change_taken_as_resolved": "12%"}, "Young's modulus": {"bar": "missed, with an error in a change of 21% (23% among films), against a bar of 11% and 64% for predicting no change", "least_change_taken_as_resolved": "26%"}, "refractive index": {"bar": "missed, with an error in a change of 4.1% among films, against a bar of 3.5% and 19% for predicting no change", "least_change_taken_as_resolved": "7%"}, "dielectric constant κ": {"bar": "missed, with an error in a change of 37% (45% among films), against a bar of 15% and 90% for predicting no change", "least_change_taken_as_resolved": "57%"}, "Tauc gap": {"bar": "missed, with an error in a change of 23%, against a bar of 9% and 39% for predicting no change", "least_change_taken_as_resolved": "26%"}, "mean bond length": {"bar": "missed, with an error in a change of 2.7% among films, against a bar of 2% and 22% for predicting no change", "least_change_taken_as_resolved": "4%"}, "mean coordination number": {"bar": "missed, with an error in a change of 13% (15% among films), against a bar of 10% and 69% for predicting no change", "least_change_taken_as_resolved": "17%"}}}, "atoms_in_the_cell": {"Al": 21, "O": 61, "Ta": 7, "Y": 8}, "density_g_per_cm3": 4.952, "youngs_modulus_gpa": 131.285, "mean_coordination": 5.222, "mean_bond_length_angstrom": 1.977, "formation_energy_ev_per_atom": -3.343, "static_dielectric_constant": 14.464, "refractive_index": 1.861, "tauc_gap_ev": 5.231, "bulk_modulus_gpa": 113.029, "shear_modulus_gpa": 50.246, "electronic_dielectric_constant": 3.375, "hse06_gap_between_levels_at_gamma_ev": 4.517, "failures": [], "structure_from_the_learned_potential": {"cubic_cell_side_angstrom": 10.569, "positions_angstrom": {"Al": [[9.833, 1.708, 3.534], [1.705, 5.894, 5.333], [0.107, 4.358, 2.956], [9.697, 4.396, 5.637], [8.185, 6.886, 7.105], [5.847, 5.512, 3.061], [8.687, 8.897, 9.373], [6.662, 8.167, 2.95], [3.862, 10.489, 2.363], [0.037, 6.35, 8.251], [1.866, 2.973, 6.64], [2.067, 8.759, 10.016], [9.057, 9.553, 6.543], [10.403, 9.116, 1.447], [7.552, 3.185, 4.121], [5.395, 2.527, 2.632], [1.313, 8.335, 7.012], [0.646, 6.146, 0.663], [8.544, 6.321, 1.477], [2.434, 2.647, 9.186], [6.749, 6.585, 9.483]], "O": [[8.924, 9.485, 0.418], [6.962, 8.389, 9.323], [2.455, 3.953, 8.044], [7.86, 8.321, 6.224], [5.301, 7.661, 3.918], [5.923, 4.056, 9.306], [6.441, 1.929, 8.003], [5.22, 5.096, 4.623], [9.484, 5.743, 6.792], [1.98, 7.301, 0.446], [2.556, 4.362, 5.496], [0.061, 8.997, 5.995], [5.146, 9.837, 6.086], [4.822, 2.913, 0.926], [2.658, 7.164, 4.628], [6.269, 8.681, 1.324], [1.368, 6.532, 6.944], [6.633, 3.902, 2.749], [7.599, 9.496, 3.44], [8.027, 1.579, 3.402], [3.799, 9.195, 1.126], [6.893, 5.87, 7.83], [1.035, 8.168, 8.711], [5.064, 3.94, 6.866], [3.508, 9.523, 3.788], [1.044, 9.99, 0.27], [0.986, 8.652, 2.73], [1.592, 5.108, 1.96], [8.534, 0.603, 6.085], [7.767, 3.899, 5.806], [10.316, 1.892, 10.138], [0.238, 2.676, 2.281], [9.345, 3.55, 4.033], [10.083, 0.309, 2.205], [7.729, 5.751, 0.058], [7.406, 2.178, 0.361], [2.618, 9.299, 6.338], [8.606, 3.407, 8.384], [0.138, 3.278, 6.531], [3.813, 3.227, 3.183], [3.276, 1.991, 5.951], [3.586, 9.331, 9.177], [0.152, 5.363, 9.72], [3.986, 1.801, 9.168], [9.27, 10.059, 8.24], [5.863, 2.358, 4.592], [4.388, 5.675, 2.048], [9.942, 7.353, 1.175], [3.344, 4.901, 10.258], [2.375, 0.814, 2.191], [9.125, 7.358, 8.58], [0.307, 5.33, 4.459], [1.617, 1.547, 7.973], [5.414, 0.755, 2.489], [5.886, 0.154, 10.173], [7.325, 6.541, 2.74], [0.384, 1.222, 4.731], [9.628, 4.963, 1.686], [5.035, 6.985, 9.808], [4.354, 7.103, 6.797], [2.108, 2.719, 0.358]], "Ta": [[4.21, 8.28, 5.42], [5.208, 8.901, 10.279], [4.289, 3.556, 5.111], [3.3, 4.21, 1.321], [5.786, 2.153, 9.874], [0.891, 1.268, 1.044], [6.914, 3.758, 7.57]], "Y": [[9.047, 3.719, 10.491], [2.919, 7.563, 2.444], [7.568, 0.189, 1.54], [3.702, 0.379, 7.449], [1.353, 10.002, 4.369], [4.083, 5.447, 8.26], [6.803, 0.254, 4.933], [9.89, 1.586, 7.811]]}}, "structure_relaxed_by_dft": {"cubic_cell_side_angstrom": 10.569, "positions_angstrom": {"Al": [[9.834, 1.706, 3.539], [1.701, 5.897, 5.342], [0.104, 4.358, 2.96], [9.691, 4.392, 5.638], [8.188, 6.885, 7.093], [5.849, 5.512, 3.053], [8.686, 8.898, 9.369], [6.663, 8.166, 2.961], [3.866, 10.484, 2.367], [0.027, 6.345, 8.25], [1.866, 2.965, 6.632], [2.063, 8.757, 10.023], [9.053, 9.559, 6.535], [10.398, 9.112, 1.45], [7.552, 3.184, 4.116], [5.397, 2.528, 2.624], [1.316, 8.338, 7.025], [0.645, 6.142, 0.665], [8.541, 6.321, 1.476], [2.422, 2.636, 9.19], [6.746, 6.585, 9.48]], "O": [[8.925, 9.48, 0.416], [6.96, 8.394, 9.329], [2.452, 3.938, 8.046], [7.861, 8.324, 6.22], [5.299, 7.666, 3.921], [5.918, 4.057, 9.3], [6.444, 1.933, 8.004], [5.216, 5.106, 4.615], [9.483, 5.737, 6.792], [1.981, 7.296, 0.448], [2.559, 4.369, 5.503], [0.064, 9.001, 6.008], [5.147, 9.85, 6.08], [4.826, 2.914, 0.924], [2.646, 7.171, 4.631], [6.262, 8.675, 1.335], [1.364, 6.532, 6.954], [6.632, 3.903, 2.742], [7.619, 9.492, 3.433], [8.027, 1.582, 3.388], [3.797, 9.193, 1.132], [6.902, 5.868, 7.831], [1.029, 8.175, 8.72], [5.074, 3.948, 6.856], [3.5, 9.529, 3.795], [1.041, 9.984, 0.281], [0.983, 8.649, 2.731], [1.583, 5.109, 1.964], [8.539, 0.609, 6.064], [7.774, 3.91, 5.796], [10.34, 1.899, 10.123], [0.237, 2.673, 2.285], [9.35, 3.537, 4.034], [10.084, 0.311, 2.211], [7.728, 5.755, 0.056], [7.414, 2.179, 0.359], [2.621, 9.3, 6.35], [8.605, 3.404, 8.387], [0.139, 3.28, 6.532], [3.817, 3.23, 3.177], [3.286, 1.996, 5.955], [3.578, 9.33, 9.19], [0.153, 5.359, 9.721], [3.979, 1.796, 9.185], [9.258, 10.065, 8.235], [5.868, 2.362, 4.583], [4.384, 5.676, 2.051], [9.942, 7.348, 1.175], [3.351, 4.897, 10.255], [2.394, 0.824, 2.172], [9.121, 7.361, 8.573], [0.305, 5.326, 4.465], [1.624, 1.532, 7.966], [5.416, 0.755, 2.491], [5.888, 0.155, 10.168], [7.323, 6.54, 2.741], [0.401, 1.227, 4.734], [9.619, 4.961, 1.695], [5.034, 6.983, 9.795], [4.35, 7.104, 6.802], [2.105, 2.724, 0.364]], "Ta": [[4.206, 8.288, 5.423], [5.203, 8.897, 10.283], [4.291, 3.556, 5.106], [3.297, 4.207, 1.323], [5.786, 2.155, 9.873], [0.896, 1.265, 1.051], [6.918, 3.772, 7.566]], "Y": [[9.054, 3.71, 10.495], [2.916, 7.557, 2.449], [7.563, 0.185, 1.534], [3.711, 0.38, 7.451], [1.342, 9.99, 4.378], [4.064, 5.447, 8.252], [6.802, 0.254, 4.92], [9.891, 1.588, 7.809]]}}, "run_times": ["melt and quench on the learned potential PET-MAD-S 1.6 (with VASP's single points, to correct its pressure), 6 runs (97 to 102 atoms): 5,419 to 6,479 s each on 4 vCPUs (AMD EPYC).", "r²SCAN+rVV10 relaxation in VASP, 6 runs (97 to 102 atoms): 218 to 726 s each on 16 vCPUs (AMD EPYC, Intel Xeon).", "r²SCAN response to a field in VASP, 4 runs (97 to 102 atoms): 1,010 to 2,643 s each on 16 vCPUs (AMD EPYC, Intel Xeon).", "r²SCAN+rVV10 force constants in VASP, 4 runs (97 to 102 atoms): 568 to 1,007 s each on 16 vCPUs (AMD EPYC).", "r²SCAN+rVV10 elastic constants in VASP, 6 runs (97 to 102 atoms): 800 to 1,006 s each on 16 vCPUs (AMD EPYC).", "HSE06 levels in VASP, 4 runs (97 to 102 atoms): 146 to 179 s each on 16 vCPUs (AMD EPYC, Intel Xeon).", "r²SCAN optical spectrum in VASP, 4 runs (97 to 102 atoms): 421 to 939 s each on 16 vCPUs (AMD EPYC, Intel Xeon)."]}